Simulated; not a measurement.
{"formula": "BaPb2AtF5", "space_group": "P4/nmm", "property": "electric field gradients and quadrupole couplings", "method": {"name": "r²SCAN", "program": "dft", "known_error": "In our tests on 74 crystals, 83 quadrupole couplings of various elements lay typically 10% from the measured ones, and within 25% four times in five, though small ones can be far off."}, "notes": ["The gradients are for atoms at rest. Vzz is the tensor's principal value of largest size. A coupling is the size of eQVzz/h, for the isotope's tabulated quadrupole moment Q (Stone, IAEA, INDC(NDS)-0833, 2021). A site's number counts its element's sites in the structure's order.", "Spin–orbit coupling is left out, which can move the gradients at and beside Pb and At. In our tests it moved some heavy elements' by next to nothing, and Bi's in Bi₂Se₃ by over half.", "The remaining notes are on the crystal's structure and ground state.", "Nearly all the compounds of At from which the hull is built are copies of like elements' compounds, so a missing competing phase is likelier than usual.", "Spin–orbit coupling, left out unless a result names it, is strong in At. In our r²SCAN tests it raised four astatides' formation energies by 0.2 eV per At atom, lowered KAtF₄'s by as much, and narrowed the astatides' gaps by up to 0.9 eV.", "Without spin–orbit coupling, the gap in r²SCAN of a halide of Tl or Pb is typically about 10% too narrow.", "With spin–orbit coupling a gap in r²SCAN is usually too narrow, so it needn't be nearer the real one than the gap without."], "structure": {"origin_choice": 2, "cell": {"a": 6.084, "c": 10.12}, "sites": [["Ba", "2a", 0.75, 0.25, 0], ["Pb", "2c", 0.25, 0.25, 0.2582], ["Pb", "2c", 0.25, 0.25, 0.7022], ["At", "2b", 0.75, 0.25, 0.5], ["F", "2c", 0.25, 0.25, 0.0327], ["F", "8j", 0.0135, 0.0135, 0.8254]], "relaxed_in": "r²SCAN", "starting_structure": "a guess, made by putting other elements into another crystal's structure, with its cell estimated from like compounds, by learned potentials and a fit to DFT's volumes"}, "values": {"sites": {"Ba": {"Vzz_1e21_V_per_m2": 0.73, "asymmetry": 0.0, "Vzz_axis": "along c", "isotope": "137Ba", "quadrupole_coupling_size_MHz": 4.15, "highest_NQR_line_MHz": 2.07}, "Pb1": {"Vzz_1e21_V_per_m2": -25.3, "asymmetry": 0.0}, "Pb2": {"Vzz_1e21_V_per_m2": -1.18, "asymmetry": 0.0}, "At": {"Vzz_1e21_V_per_m2": 4.4, "asymmetry": 0.0}, "F1": {"Vzz_1e21_V_per_m2": 4.86, "asymmetry": 0.0}, "F2": {"Vzz_1e21_V_per_m2": 3.62, "asymmetry": 0.27}}}, "ground_state": {"method": "r²SCAN", "program": "dft", "energy_above_hull_meV_per_atom": 0, "magnetic_order": "none"}, "notes_on_the_results": {"notes": ["We haven't compared a gradient at Pb1, Pb2 and At with measurement, so the known error doesn't cover it."]}, "run_times": {"this_property": ["r²SCAN single point with electric field gradients (18 atoms, 100 k-points): 22 s on 4 vCPUs (Intel Xeon)."]}}